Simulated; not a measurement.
{"formula": "VMo2Cr", "space_group": "F-43m", "property": "plasma frequency and Fermi velocity", "method": {"name": "r²SCAN", "program": "The DFT code and BoltzTraP2 26.3.1", "known_error": "In our tests on 28 metals, its plasma frequencies missed the measured ones by 13% in the median and were mostly too high, most of all in the magnets Fe and FeSn, at 1.7 and 2.6 times the measured."}, "notes": ["BoltzTraP2 interpolated the bands from 752 irreducible k-points. The sums over the Fermi surface are at 300 K, without spin–orbit coupling. The plasma frequency is Drude's, unscreened. All electrons are taken to have one mean free path λ, which isn't calculated. Correlations that make electrons heavier are left out.", "These are the figures of the magnetic order that is given, and can change much with that order.", "The remaining notes are on the crystal's structure and ground state.", "r²SCAN puts the magnetic metals Cr, Fe and Co too low in energy beside many of their compounds, so one that has been made can seem unstable, most of all where that element is among its competing phases.", "r²SCAN can give a metal moments that are too large, or that the real one lacks, and can choose the wrong order."], "structure": {"cell": {"a": 6.11}, "sites": [["V", "4a", 0, 0, 0], ["Mo", "4b", 0.5, 0.5, 0.5], ["Mo", "4c", 0.25, 0.25, 0.25], ["Cr", "4d", 0.75, 0.75, 0.75]], "relaxed_in": "r²SCAN", "starting_structure": "a calculated one from the Open Quantum Materials Database"}, "values": {"plasma_frequency_eV": 5.65, "rms_fermi_velocity_1e5_m_per_s": 5.97, "resistivity_times_mean_free_path_1e-16_ohm_m2": 9.88, "spin_polarisation_of_current_percent": -39}, "ground_state": {"method": "r²SCAN", "program": "dft", "energy_above_hull_meV_per_atom": 103, "magnetic_order": "ferrimagnetic"}, "notes_on_the_results": {"notes": ["The mean plasma frequency is 3.12 eV for the majority spin and 4.71 eV for the minority spin, which add in squares. In these sums the two spins have 0.20 and 0.28 states per eV and atom, with root-mean-square velocities of 5.10 and 6.53 × 10⁵ m/s. With one relaxation time, the current's spin polarisation is 39%, in favour of the minority spin."]}, "run_times": {"this_property": ["r²SCAN single point with band energies, 6 runs (4 atoms, 16×16×16 k-mesh, spin-polarised): from 36 s (bands at 56 k-points) to 89 s (bands at 320 k-points) on 4 vCPUs (Intel Xeon), summing to 6.4 min.", "r²SCAN single point with band energies (4 atoms, 16×16×16 k-mesh, bands at 752 k-points, spin-polarised): 12 s on 16 vCPUs (AMD EPYC).", "BoltzTraP2, band interpolation and Boltzmann transport, 4 runs (4 atoms, 9 bands): from 14 s (56 irreducible k-points) to 25 s (752 irreducible k-points) on 4 vCPUs (AMD EPYC), summing to 76 s.", "Together these used 34 vCPU-minutes."]}}